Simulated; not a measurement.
{"formula": "Ba6IrPtAu2", "space_group": "R3", "property": "Bader charges", "method": {"name": "r²SCAN, with Bader's analysis of the density", "program": "our DFT code", "known_error": "In our tests on over 100 crystals, our DFT code's and VASP's mean charges of an element differed by 0.01 e in the median, and by about 0.3 e at most, in perchlorates, where our DFT code's match a calculation with all the electrons."}, "notes": ["A Bader charge is not an oxidation state: in a salt it's usually smaller, and in an alloy it also counts how the atoms share the space.", "Our own script averages the atoms' charges, and gives any maximum of the density on a bond between two like atoms of a non-metal or metalloid to those atoms.", "Electrons between the atoms, as in an electride, count as an atom's unless the density has a maximum there.", "The values leave out spin–orbit coupling."], "values": {"mean_charges_e": {"Ba": 1.08, "Ir": -1.97, "Pt": -1.7, "Au": -1.4}, "mean_basin_volumes_Å3": {"Ba": 36.3, "Ir": 45.2, "Pt": 45.5, "Au": 49.1}}, "structure": {"cell": {"a": 7.975, "c": 22.147}, "sites": [["Ba", "9b", 0.0008, 0.3685, 0], ["Ba", "9b", 0.0412, 0.6954, 0.8365], ["Ir", "3a", 0, 0, 0.2562], ["Pt", "3a", 0, 0, 0.7555], ["Au", "3a", 0, 0, 0.0686], ["Au", "3a", 0, 0, 0.5701]], "relaxed_in": "r²SCAN", "starting_structure": "a calculated one from the Alexandria database"}, "ground_state": {"method": "r²SCAN", "program": "our DFT code", "energy_above_hull_meV_per_atom": 61, "magnetic_order": "none"}, "run_times": {"this_property": ["Our DFT code, r²SCAN single point with Bader charges (10 atoms, 245 k-points): 23 s on 16 vCPUs (AMD EPYC)."]}}